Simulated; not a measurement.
{"formula": "NaUO3", "space_group": "Pnma", "property": "lattice thermal conductivity", "of": {"temperature_K": 600}, "method": {"name": "the phonons' Boltzmann equation with three-phonon, four-phonon and isotope scattering but none by spins, and wave-like tunnelling between branches, on forces from r²SCAN+U", "program": "The DFT code, phono3py 4.13 and FourPhonon 1.3, with our own scripts for the force constants", "known_error": "In our tests near 300 K, some in PBEsol, crystals that were too anharmonic for this method or had imaginary modes came out at 0.3 to 4 times the measured value."}, "notes": ["The forces are those of the antiferromagnetic state that was calculated, at 0 K. Heat that the spins carry is left out, and so is their scattering of phonons. That scattering would lower the lattice's part, above all where the spins are disordered. In our test at 300 K, MnF₂, MnO and MnTe, and NiO and Fe₂O₃ with a U, came out at 0.7 to 1.4 times their measured conductivities, but Cr₂O₃ at 3.4 times.", "An element's sites are numbered in the order in which the structure lists them.", "Wavevectors q are in the reciprocal axes of the conventional cell.", "The vibrations are calculated without spin–orbit coupling, which can shift them with such heavy atoms.", "The remaining notes are on the crystal's structure and ground state.", "The ground state's moments on uranium are the spins alone, without the orbital moments that spin–orbit coupling brings. The real moments on uranium, and their order, may be quite different, or they may vanish.", "In our tests on UO₂, CeO₂ and CeF₃, the gap in r²SCAN+U was about 1 to 3 eV too narrow (against the measured gaps in Chen and Kaltsoyannis, J. Phys. Chem. C 126, 11426, 2022; Lukens et al., Chemical Science, 2023; and Itoh et al., Journal of Luminescence, 2009).", "With spin–orbit coupling a gap in r²SCAN+U is usually too narrow, so it needn't be nearer the real one than the gap without.", "r²SCAN+U can choose the wrong magnetic order, or give one to a crystal that really has none."], "caution": "Some of these results are doubtful; see the notes after them.", "structure": {"cell": {"a": 5.914, "b": 8.281, "c": 5.765}, "sites": [["Na", "4c", 0.0353, 0.25, 0.4933], ["U", "4a", 0, 0, 0], ["O", "4c", 0.4641, 0.25, 0.5998], ["O", "8d", 0.1986, 0.5522, 0.6958]], "relaxed_in": "r²SCAN+U (U = 1 eV on uranium)", "starting_structure": "a measured one from the Crystallography Open Database"}, "values": {"conductivity_W_per_m_K": null}, "ground_state": {"method": "r²SCAN+U", "program": "dft", "energy_above_hull_meV_per_atom": 0, "magnetic_order": "antiferromagnetic"}, "notes_on_the_results": {"notes": ["The conductivity isn't settled, since at 600 K the calculated widths of its phonons are on average 8.9% of their frequencies, and we trust this perturbation theory only up to 8%. The fitted force constants give no imaginary phonon.", "The solution itself came to 2.10 W/(m K), as a mean over directions. That and the figures below may be far off, and count as no values. In our tests, crystals that were too anharmonic mostly came out at 0.4 to 0.9 times their measured conductivities, but CuI at 4 times. The force constants were fitted to the forces in 70 randomly displaced supercells, with Born charges found by perturbation theory with PBEsol+U, on the crystal as relaxed in that, with a U of 4 eV on uranium.", "By direction, the solution came to 2.04 W/(m K) along a, 2.14 along b and 2.11 along c.", "The heat capacity is 2.80 MJ/(m³ K). In displacements as large as classical thermal motion's, the cubic forces are 21% of the harmonic ones. The strongest bonds set that figure, which says little of a loosely held atom. Over all the modes, most of which carry little heat, the phonons' widths are on average 8.9% of their frequencies. Four-phonon collisions make 19% of the scattering of those that carry the heat.", "Half of the heat is carried by phonons below 60 cm⁻¹, and nine tenths below 321, in a spectrum that reaches 780. Half is carried by free paths of over 6.2 nm, in modes that hold 1.6% of the heat capacity. Half is carried by phonons that are faster than 2.4 km/s, and half by those that live longer than 2.6 ps. These medians follow whichever modes still carry the heat, so more scattering can raise them.", "By frequency, in steps of 50 cm⁻¹ from zero, the shares of the heat are 36, 42, 5, 2, 2, 2, 3 and 4%, with 5% above 400. By branch, counted from the lowest at each wavevector, the first 6 carry 26, 23, 16, 6, 4 and 3%, and the other 54 together 22%.", "These are the 8 modes with the largest shares of the heat on this mesh of 315 wavevectors, each with its number of equivalent wavevectors, its frequency, speed and lifetime, and their joint share: branch 1 at q = (0, 0, 1/9), ×2, 16 cm⁻¹, 2.4 km/s, 47 ps, 2.6%; branch 2 at q = (0, 1/5, 1/9), ×4, 31 cm⁻¹, 3.1 km/s, 11 ps, 2.1%; branch 1 at q = (0, 1/5, 0), ×2, 20 cm⁻¹, 2.5 km/s, 27 ps, 2.1%; branch 1 at q = (1/7, 0, 1/9), ×4, 25 cm⁻¹, 2.6 km/s, 15 ps, 2.0%; branch 2 at q = (1/7, 0, 0), ×2, 27 cm⁻¹, 3.3 km/s, 13 ps, 1.8%; branch 1 at q = (1/7, 1/5, 1/9), ×8, 32 cm⁻¹, 2.4 km/s, 8.0 ps, 1.8%; branch 2 at q = (1/7, 1/5, 1/9), ×8, 42 cm⁻¹, 3.1 km/s, 4.6 ps, 1.7%; branch 1 at q = (1/7, 1/5, 0), ×4, 34 cm⁻¹, 3.0 km/s, 8.7 ps, 1.7%. The modes nearest Γ also stand for the longer waves that the mesh misses, so their shares, and those of the lowest frequencies, depend on the mesh. The four-phonon rates are sampled at random, so the lifetime and share of a mode that is scattered mostly that way can be far off.", "It would be 18% higher without four-phonon scattering, the same with one isotope of each element, and 1% lower by relaxation times, which treat every collision as resisting the flow. Tunnelling between modes gives 32% of it, or 0.67 W/(m K), which is left out of the shares of the heat above. Our own correction for the longest sound waves, which phono3py's mesh samples poorly, gives 8% of the conductivity. In grains of 100 nm, whose walls scatter every phonon, it is 1.93 W/(m K), or 92% as much. That includes 0.67 W/(m K) of tunnelling, which was calculated again with the walls' scattering added to the modes' widths. Of the heat in those grains, tunnelling aside, half is carried below 68 cm⁻¹ and nine tenths below 345, and the lowest three branches carry 60%. With tunnelling, the conductivity within such a grain is 1.89 W/(m K) along a, 1.98 along b and 1.91 along c. Tunnelling isn't calculated again for the mean values without four-phonon scattering and with one isotope of each element, but is held at 0.67 W/(m K).", "By the fitted force constants, the lowest optical mode at Γ is 61 cm⁻¹, moving the atoms mostly along a, with 77% of its kinetic energy on U and 19% on O (19% on O2); and the lowest mode of the waves that double the cell, at q = (0, 1/2, 0), is 46 cm⁻¹, moving the atoms mostly along a, with 80% of its kinetic energy on U and 16% on O (13% on O2). A mode can be low because its atoms are heavy, so these shares needn't show which atom is held most loosely.", "At 600 K its phonons are strongly damped. Heat then also shifts their frequencies, which is left out, and can change the value by a third or more.", "A separate calculation of its harmonic spectrum, by frozen waves, found no imaginary mode at its own wavevectors."]}, "run_times": {"this_property": ["Drawing of randomly displaced supercells: 2 s on 4 vCPUs (Intel Xeon).", "r²SCAN+U single point, 74 runs (spin-polarised): from 59 s (60 atoms, 4 k-points) to 8.2 min (100 atoms, 2×2×2 k-mesh) on 16 vCPUs, summing to 3.6 h.", "PBEsol+U single point, 4 runs (20 atoms, spin-polarised): from 22 s (24 k-points, light settings) to 42 s (36 k-points) on 4 vCPUs (AMD EPYC), summing to 2.0 min.", "PBEsol+U single point (20 atoms, 150 k-points, spin-polarised): 38 s on 16 vCPUs (AMD EPYC).", "PBEsol+U search for the lowest filling of the orbitals, 2 runs (20 atoms, 8 k-points, spin-polarised, light settings): 12 to 19 s each on 4 vCPUs (AMD EPYC).", "PBEsol+U relaxation (20 atoms, 36 k-points, spin-polarised, 6 steps): 63 s on 16 vCPUs (AMD EPYC).", "PBEsol+U single point with band energies, 2 runs (20 atoms, 150 k-points, spin-polarised): 50 s (bands at 14 k-points) and 76 s (bands at 96 k-points) on 16 vCPUs (Intel Xeon).", "PBEsol+U DFPT permittivity and Born charges with their ground state (20 atoms, 36 k-points, spin-polarised): 2.8 min on 16 vCPUs (AMD EPYC).", "phono3py and FourPhonon, phonon Boltzmann transport with three-phonon scattering and randomly sampled four-phonon processes, after a fit of force constants to given forces (20 atoms, 315 three-phonon q-points): 5.9 min on 16 vCPUs (AMD EPYC).", "Together these used 61 vCPU-hours."]}}